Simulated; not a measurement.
{"formula": "YHfCu2Sn2", "space_group": "P-3m1", "property": "electric field gradients and quadrupole couplings", "method": {"name": "r²SCAN", "program": "dft", "known_error": "In our tests on 74 crystals, 83 quadrupole couplings of various elements lay typically 10% from the measured ones, and within 25% four times in five, though small ones can be far off."}, "notes": ["The gradients are for atoms at rest. Vzz is the tensor's principal value of largest size. A coupling is the size of eQVzz/h, for the isotope's tabulated quadrupole moment Q (Stone, IAEA, INDC(NDS)-0833, 2021).", "Spin–orbit coupling is left out, which can move the gradients at and beside Hf and Sn. In our tests it moved some heavy elements' by next to nothing, and Bi's in Bi₂Se₃ by over half."], "caution": "Some of these results are doubtful; see the notes after them.", "values": {"sites": {"Y": {"Vzz_1e21_V_per_m2": -5.32, "asymmetry": 0.0}, "Hf": {"Vzz_1e21_V_per_m2": -6.18, "asymmetry": 0.0, "isotope": "177Hf", "quadrupole_coupling_size_MHz": 503, "highest_NQR_line_MHz": 108}, "Cu": {"Vzz_1e21_V_per_m2": 1.26, "asymmetry": 0.0, "Vzz_axis": "along c (towards a neighbouring Sn)", "isotope": "63Cu", "quadrupole_coupling_size_MHz": 6.73, "highest_NQR_line_MHz": 3.36}, "Sn": {"Vzz_1e21_V_per_m2": 2.72, "asymmetry": 0.0}}}, "structure": {"cell": {"a": 4.436, "c": 7.096}, "sites": [["Y", "1a", 0, 0, 0], ["Hf", "1b", 0, 0, 0.5], ["Cu", "2d", "1/3", "2/3", 0.3351], ["Sn", "2d", "1/3", "2/3", 0.7432]], "relaxed_in": "r²SCAN", "starting_structure": "a calculated one from the Open Quantum Materials Database"}, "ground_state": {"method": "r²SCAN", "program": "dft", "energy_above_hull_meV_per_atom": 5, "magnetic_order": "none"}, "notes_on_the_results": {"notes": ["By Löwdin's projections, Cu's d orbitals hold 9.71 electrons, and dxy + dx²−y² − (dxz + dyz)/2 − dz² is −0.06, with z along the axis of Vzz. These counts move charge from anions to cations, so they compare only between sites with like neighbours, and to about 0.03 electron. A positive imbalance makes Vzz more positive, but uneven p orbitals, which aren't counted, often outweigh it.", "At Y, Hf and Sn, a coarser mesh of k-points may change the gradient by up to a quarter, or by 0.04 × 10²¹ V/m² where it is small.", "The remaining notes are on the crystal's structure and ground state.", "The crystal's relaxation moved far from the starting structure.", "The crystal's relaxation began in space group P3m1 with 6 atoms in the primitive cell, and ended within 0.03 Å of the higher symmetry of space group P-3m1."]}, "run_times": {"this_property": ["r²SCAN single point with electric field gradients (6 atoms, 3,600 k-points): 17 s on 16 vCPUs (AMD EPYC).", "r²SCAN single point with electric field gradients (6 atoms, 1,764 k-points): 29 s on 4 vCPUs (AMD EPYC).", "r²SCAN single point (6 atoms, 847 k-points): 26 s on 4 vCPUs (AMD EPYC).", "Together these used 8.2 vCPU-minutes."]}}